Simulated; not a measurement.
{"formula": "Sc4SeS5", "space_group": "C2/m", "property": "point defect", "of": {"defect": "Se vacancy"}, "method": {"name": "r²SCAN supercell at one k-point, searched from several starting structures in PBEsol, corrected for its size, and set against HSE06's band edges", "program": "VASP 6.6.1, with our DFT code for the band edges and the permittivity, and pydefect 0.10.1 for the correction", "known_error": "Seven anion vacancies' levels were 0.6 eV from measured ones on average; formation energies were 0.5 eV off for Schottky and Frenkel pairs, nearly all in halides, and a like calculation of neutral oxygen vacancies was 0.8 eV off."}, "notes": ["Charges from +2 to 0 were calculated, in a supercell of 50 atoms whose images lie 9.8 Å apart. There, at one mean-value k-point, away from Γ, VASP relaxed five defect structures with PBEsol, and then, with r²SCAN, the best at each charge that the defect held. A relaxation stops, often at its first step in the second functional, once it is predicted to gain under 4 meV more in the first or 8 meV in the second, and that gain is counted. One that runs out of steps may have up to 50 meV left. The size correction (after Kumagai and Oba) uses a static permittivity of 14 to 21 by axis, from our DFT code's perturbation theory with r²SCAN. That functional gives this crystal a direct gap of only 0.44 eV, so the permittivity is a rough one, from a coarse k-mesh that avoids the points of high symmetry."], "caution": "Some of these results are doubtful; see the notes after them.", "structure": {"cell": {"a": 16.132, "b": 3.732, "c": 7.65, "beta": 105.49}, "sites": [["Sc", "4i", 0.1809, 0, 0.1175], ["Sc", "4i", 0.495, 0, 0.7297], ["Se", "2a", 0, 0, 0], ["S", "2c", 0, 0, 0.5], ["S", "4i", 0.3386, 0, 0.1343], ["S", "4i", 0.3379, 0, 0.674]], "relaxed_in": "r²SCAN", "starting_structure": "a calculated one from the Alexandria database"}, "values": {"host_band_gap_eV": 0.99, "stable_charges": [2, 1, 0], "further_charges_may_be_stable": true, "transition_levels": [{"charges": "+2/+1", "above_valence_band_eV": 0.92, "below_conduction_band_eV": 0.07, "kind": "shallow donor"}, {"charges": "+1/0", "above_valence_band_eV": 0.97, "below_conduction_band_eV": 0.02, "kind": "shallow donor"}], "formation_energy_with_fermi_level_at_valence_band_top_eV": {"+2": 0.14, "+1": 1.06, "0": 2.03}, "formation_energy_with_fermi_level_in_mid_gap_eV": 1.13, "growth_for_these_energies": {"favours_the_defect": "most", "chemical_potentials_from_elements_at_0_K_eV": {"Se": -1.54}, "in_equilibrium_with": ["the phases into which the crystal would decompose, in its place", "solid Sc₂S₃ from the Materials Project", "solid Sc₂Se₃ from the Materials Project", "solid Sc₃S₄ (structure by analogy)"]}, "opposite_growth": {"chemical_potentials_from_elements_at_0_K_eV": {"Se": 0.0}, "in_equilibrium_with": ["the phases into which the crystal would decompose, in its place", "elemental Se"], "adds_to_formation_energy_eV": 1.54}}, "ground_state": {"method": "r²SCAN", "program": "our DFT code", "energy_above_hull_meV_per_atom": 95, "magnetic_order": "none"}, "notes_on_the_results": {"notes": ["Aligned by the mean electrostatic potential, HSE06's valence-band top lies 0.28 eV below r²SCAN's, and its conduction-band bottom 0.27 eV above r²SCAN's, whose gap is 0.45 eV with the supercell's settings. Unless it is said below, a deep level stays put while those edges move, so its depth changes by that edge's shift.", "The level (+2/+1) is shallow: no deeper state of its electron was found by a search that began in PBEsol, and a hydrogen-like model with a calculated band mass of 0.44 free-electron masses binds it by roughly 0.071 eV. The level (+1/0) is shallow: no deeper state of its electron was found by a search that began in PBEsol, and a hydrogen-like model with a calculated band mass of 0.44 free-electron masses binds it by roughly 0.018 eV.", "At a charge of +2, its 6 nearest Sc (at first 2.77 to 2.82 Å away) move about 0.2 Å outwards.", "These energies put the crystal 95 meV per atom above its competing phases of other formulas, so it is taken as level with them, which narrows the chemical potentials' range or fixes them.", "No run was made at a negative charge, since the search stops where PBEsol shows no level of the defect's own for more electrons, so such a state isn't ruled out.", "With the Fermi level at the valence-band top, S on Se's site and a distant vacancy of S together cost 2.1 eV less, so there this vacancy may turn into such a pair.", "No growth is in equilibrium with so unstable a crystal. Its own atoms' chemical potentials are on average 0.10 eV higher than those that are used, and one element's may be many times that, which would shift the formation energies, but not the levels.", "The remaining notes are on the crystal's structure and ground state.", "In r²SCAN, a gap as narrow as this crystal's is often half the real one, or less."]}, "run_times": {"this_property": ["Our DFT code, r²SCAN single point (10 atoms, 36 k-points): 7 s on 4 vCPUs (AMD EPYC).", "Our DFT code, HSE06 single point with band energies (10 atoms, 80 k-points, bands at 2 k-points): 2.3 min on 16 vCPUs (AMD EPYC).", "Our DFT code, r²SCAN single point with band energies (10 atoms, 96 k-points, bands at 4 k-points): 12 s on 4 vCPUs (AMD EPYC).", "Our DFT code, r²SCAN DFPT permittivity and Born charges with their ground state (10 atoms, 36 k-points): 82 s on 16 vCPUs (AMD EPYC).", "Our DFT code, r²SCAN DFPT Γ-point phonons with their ground state (10 atoms, 36 k-points): 5.0 min on 16 vCPUs (AMD EPYC).", "pydefect, finite-size charge corrections, 5 runs: 2 to 4 s each on 4 vCPUs, summing to 12 s.", "Its runs, timed or not, include those on the perfect crystal, and any on an element, but not those behind its hull of competing phases."]}}